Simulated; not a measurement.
{"formula": "Sr5Pd2Ga", "space_group": "I4/mcm", "property": "relaxed structure and formation energy", "method": {"name": "r²SCAN", "program": "dft", "known_error": "On alloys and other crystals with few anions or none in our tests, it missed measured formation enthalpies by 0.05 eV per atom and volumes by 1.5% on average. Its competing phases and elements may have used any of our builds. Put on one zero, their energies agreed within 0.13 meV per atom in nine of ten, but about one magnetic run in fifty ended in another state."}, "notes": ["A learned potential took the relaxation's first steps, and DFT finished it. No distortion of lower symmetry was looked for, except any that an order of spins or orbitals brings, so the crystal may be unstable against one.", "The hull is built from a list of measured and predicted phases of these elements, in the same method. Most of those were relaxed by a learned potential and then loosely by DFT, which in a few left the potential's cell as it was.", "In our tests the cohesive energies of 22 transition metals missed by 0.4 eV per atom on average, and a compound carries its elements' errors in proportion.", "The states at the Fermi level are averaged over about 0.1 eV.", "A label such as Sr1 counts that element's sites, in the structure's order.", "The formation energy is relative to fcc Sr (ferromagnetic in r²SCAN, unlike the real metal; the moments lower that metal by about 8 meV per Sr atom), fcc Pd (ferromagnetic in r²SCAN, unlike the real metal; the moments lower that metal by about 10 meV per Pd atom) and α-Ga.", "Our list of phases has no other structure of this formula, so none was compared."], "structure": {"cell": {"a": 8.258, "c": 15.275}, "sites": [["Sr", "4c", 0, 0, 0], ["Sr", "16l", 0.1721, 0.6721, 0.1389], ["Pd", "8h", 0.3809, 0.8809, 0], ["Ga", "4a", 0, 0, 0.25]], "relaxed_in": "r²SCAN", "before_relaxation": {"source": "a guess, made by putting other elements into another crystal's structure, and relaxing or resizing it with learned potentials", "space_group": "I4/mcm", "cell": {"a": 8.231, "c": 15.397}, "sites": [["Sr", "4c", 0, 0, 0], ["Sr", "16l", 0.1722, 0.6722, 0.1383], ["Pd", "8h", 0.3816, 0.8816, 0], ["Ga", "4a", 0, 0, 0.25]]}}, "values": {"formation_energy_eV_per_atom": -0.476, "energy_above_hull_meV_per_atom": 0, "cohesive_energy_eV_per_atom": 2.98, "band_gap_eV": 0.0, "states_at_fermi_level_per_eV_per_atom": 0.33, "unenhanced_sommerfeld_coefficient_mJ_per_K2_per_mol_of_atoms": 0.78, "density_g_per_cm3": 4.6, "volume_Å3_per_atom": 32.55, "magnetic_order": "none", "dimensions_of_bonding": 3, "is_polar": false, "nearest_neighbours_Å": {"Pd–Pd": 2.78, "Sr–Pd": 3.23, "Sr–Ga": 3.5}, "neighbours": {"Sr1": "4 Pd at 3.30 Å, 8 Sr at 3.72 Å and 2 Ga at 3.82 Å", "Sr2": "3 Pd (1 at 3.23 and 2 at 3.24 Å), 2 Ga at 3.50 Å and 4 Sr (2 at 3.72, 1 at 3.85 and 1 at 4.02 Å)", "Pd": "1 Pd at 2.78 Å and 8 Sr (2 at 3.23, 4 at 3.24 and 2 at 3.30 Å)", "Ga": "10 Sr (8 at 3.50 and 2 at 3.82 Å)"}, "lowest_mixture_of_other_formulas": [{"formula": "Sr7Pd3", "space_group": "Pnma", "share_of_atoms": 0.656, "formation_energy_eV_per_atom": -0.425, "structure_is_by_analogy": true}, {"formula": "Sr8Ga7", "space_group": "P2_13", "share_of_atoms": 0.211, "formation_energy_eV_per_atom": -0.481, "structure_is_from": "the Materials Project"}, {"formula": "Sr2Pd2Ga", "space_group": "Fdd2", "share_of_atoms": 0.133, "formation_energy_eV_per_atom": -0.71, "structure_is_by_analogy": true}], "energy_above_that_mixture_meV_per_atom": -1}, "notes_on_the_results": {"notes": ["The relaxed crystal is itself among the listed phases, one built by analogy with a form of Sr₅Ag₂Ga.", "No moments survive from a start with parallel spins."]}, "run_times": {"relaxation_and_ground_state": ["The learned potential PET-MAD, first guess at the structure, which DFT may not use (16 atoms): 13 s on 4 vCPUs (AMD EPYC).", "r²SCAN single point, 3 runs (16 atoms): from 15 s (75 k-points, light settings) to 25 s (75 k-points, spin-polarised, light settings) on 4 vCPUs (AMD EPYC), summing to 62 s.", "r²SCAN single point (16 atoms, 200 k-points): 13 s on 16 vCPUs (AMD EPYC).", "r²SCAN relaxation (16 atoms, 75 k-points, 4 steps): 11 s on 16 vCPUs (AMD EPYC).", "r²SCAN single point with band energies (16 atoms, 5×5×5 k-mesh, bands at 61 k-points): 21 s on 16 vCPUs (AMD EPYC).", "Together these used 17 vCPU-minutes."]}}